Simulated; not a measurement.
{"formula": "SrCa2", "space_group": "I4/mmm", "property": "relaxed structure and formation energy", "method": {"name": "r²SCAN", "program": "dft", "known_error": "On alloys and other crystals with few anions or none in our tests, it missed measured formation enthalpies by 0.05 eV per atom and volumes by 1.5% on average. Its competing phases and elements may have used any of our builds. Put on one zero, their energies agreed within 0.13 meV per atom in nine of ten, but about one magnetic run in fifty ended in another state."}, "notes": ["A learned potential took the relaxation's first steps, and DFT finished it. No distortion of lower symmetry was looked for, except any that an order of spins or orbitals brings, so the crystal may be unstable against one.", "The hull is built from a list of measured and predicted phases of these elements, in the same method. Most of those were relaxed by a learned potential and then loosely by DFT, which in a few left the potential's cell as it was.", "The states at the Fermi level are averaged over about 0.1 eV.", "The formation energy is relative to fcc Sr (ferromagnetic in r²SCAN, unlike the real metal; the moments lower that metal by about 8 meV per Sr atom) and fcc Ca."], "caution": "Some of these results are doubtful; see the notes after them.", "structure": {"cell": {"a": 4.075, "c": 17.132}, "sites": [["Sr", "2a", 0, 0, 0], ["Ca", "4e", 0, 0, 0.3277]], "relaxed_in": "r²SCAN", "before_relaxation": {"source": "a calculated one from the Alexandria database", "space_group": "I4/mmm", "cell": {"a": 4.045, "c": 16.86}, "sites": [["Sr", "2a", 0, 0, 0], ["Ca", "4e", 0, 0, 0.3278]]}}, "values": {"formation_energy_eV_per_atom": 0.016, "energy_above_hull_meV_per_atom": 22, "cohesive_energy_eV_per_atom": 1.97, "band_gap_eV": 0.0, "states_at_fermi_level_per_eV_per_atom": 1.33, "unenhanced_sommerfeld_coefficient_mJ_per_K2_per_mol_of_atoms": 3.12, "density_g_per_cm3": 1.96, "volume_Å3_per_atom": 47.41, "magnetic_order": "ferromagnetic", "kind_of_order_is_decided_in_this_method": false, "net_moment_μB_per_formula_unit": 0.17, "dimensions_of_bonding": 3, "is_polar": false, "nearest_neighbours_Å": {"Ca–Ca": 3.92, "Sr–Sr": 4.07}, "neighbours": {"Sr": "4 Sr at 4.07 Å and 8 Ca at 4.13 Å [cuboctahedron]", "Ca": "8 Ca (4 at 3.92 and 4 at 4.07 Å) and 4 Sr at 4.13 Å [cuboctahedron]"}, "lowest_mixture_of_other_formulas": [{"formula": "Sr2Ca", "space_group": "P-3m1", "share_of_atoms": 0.5, "formation_energy_eV_per_atom": -0.01, "structure_is_from": "our own calculations"}, {"formula": "Ca", "share_of_atoms": 0.5}], "energy_above_that_mixture_meV_per_atom": 22}, "notes_on_the_results": {"notes": ["Another structure of this formula, one built by analogy in space group C2/m, lies 6 meV per atom above the crystal.", "The magnetic order is undecided, since the lowest states are too close to rank with confidence. DFT often gives a metal weak moments that the real one lacks, so this one's may not be real."]}, "run_times": {"relaxation_and_ground_state": ["The learned potential PET-MAD, first guess at the structure, which DFT may not use (3 atoms): 14 s on 4 vCPUs (AMD EPYC).", "r²SCAN single point, 8 runs: from 5 s (3 atoms, 400 k-points, light settings) to 17 s (3 atoms, 392 k-points, spin-polarised, light settings) on 4 vCPUs, summing to 85 s.", "r²SCAN single point (6 atoms, 288 k-points, spin-polarised, light settings): 13 s on 16 vCPUs (AMD EPYC).", "r²SCAN relaxation (3 atoms, 243 k-points, spin-polarised, 5 steps): 25 s on 4 vCPUs (AMD EPYC).", "r²SCAN relaxation, 3 runs (3 atoms, 1,600 k-points, 5 steps): from 11 s to 33 s (spin-polarised) on 16 vCPUs (AMD EPYC), summing to 74 s.", "r²SCAN single point with band energies (3 atoms, 1,600 k-points, bands at 157 k-points, spin-polarised): 22 s on 16 vCPUs (AMD EPYC).", "Together these used 37 vCPU-minutes."]}}